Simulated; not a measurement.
{"formula": "LaRhO3", "space_group": "Pnma", "property": "point defect", "of": {"defect": "Cl on O's site", "site": ["O", "8d", 0.2004, 0.5493, 0.6951]}, "method": {"name": "DD-RSH-CAM supercell at one k-point, with the atoms held where r²SCAN left them after a search in PBEsol, and corrected for its size", "program": "VASP 6.6.1, with our DFT code for the band gap and the permittivities, and pydefect 0.10.1 for the correction", "known_error": "Seventeen donors' levels were 0.19 eV from measured ones on average, but the six deeper than 0.1 eV were 0.4 off and the worst 1.7."}, "notes": ["Charges from +1 to −1 were calculated, in a supercell of 80 atoms whose images lie 11.0 Å apart. There, at one mean-value k-point, away from Γ, VASP relaxed eleven defect structures with PBEsol, and then, with r²SCAN, the best at each charge that the defect held. A relaxation stops, often at its first step in the second functional, once it is predicted to gain under 4 meV more in the first or 8 meV in the second, and that gain is counted. One that runs out of steps may have up to 50 meV left. The size correction (after Kumagai and Oba) uses a static permittivity of 21 to 22 by axis. Of two sites it is on the one that is lowest at a charge of +1, by 0.11 eV in PBEsol. Its other charges were started only there, and on another site its levels may differ.", "VASP then ran DD-RSH-CAM on four of the defect's structures and on the perfect cell, with the atoms held. Those are the states that were stable in r²SCAN or might become so, and the hybrid hasn't tested any other charge. The valence-band top is the perfect cell's highest level, moved by r²SCAN's step from its k-point to the true top, and the gap of 2.6 eV is DD-RSH-CAM's by our DFT code. DD-RSH-CAM's share of exact exchange falls from 100% at short range to 10% at long range, which is the inverse of the crystal's electronic permittivity, and is half way between at 0.3 Å. Where a band edge is made of d levels whose shell isn't full, DD-RSH-CAM's gap can be far too wide: by 1 to 3 eV in the monoxides from MnO to NiO (Liu et al., 2020, J. Phys.: Condens. Matter 32, 015502). In our tests it is 0.7 eV too wide in TiO₂, whose shell is empty, and in LiCoO₂, whose cobalt has no moment, it is 6.5 eV where HSE06 gives 4.2.", "Only the nearest neighbours are listed, so longer bonds may be left out."], "caution": "Some of these results are doubtful; see the notes after them.", "values": {"host_band_gap_eV": 2.6, "stable_charges": [1, 0], "further_charges_may_be_stable": true, "transition_levels": [{"charges": "+1/0", "above_valence_band_eV": 2.0, "below_conduction_band_eV": 0.61}]}, "structure": {"cell": {"a": 5.751, "b": 7.904, "c": 5.516}, "sites": [["La", "4c", 0.0616, 0.25, 0.4843], ["Rh", "4a", 0, 0, 0], ["O", "4c", 0.4759, 0.25, 0.5966], ["O", "8d", 0.2004, 0.5493, 0.6951]], "relaxed_in": "r²SCAN", "starting_structure": "a measured one from the Crystallography Open Database"}, "ground_state": {"method": "r²SCAN", "program": "our DFT code", "energy_above_hull_meV_per_atom": 0, "magnetic_order": "none"}, "notes_on_the_results": {"notes": ["As the Fermi level rises through the gap, the defect's charge goes from +1 to 0. (+1/0) lies 2.00 eV above the valence-band top and 0.61 eV below the conduction-band bottom. No negative state was found to be stable in the gap (though the crossing (0/−1) lies only 0.20 eV inside the conduction band).", "Counting from the valence-band top, the study from r²SCAN's energies, in HSE06's gap of 2.1 eV, has (+1/0) at 1.64 eV. That puts (+1/0) 0.49 eV below HSE06's conduction-band bottom.", "At a charge of +1, it has 2 Rh at 2.25 Å and 3 La at 2.71 to 2.89 Å, where O had 2 Rh at 2.07 Å and 3 La at 2.40 to 2.75 Å. At a charge of 0, with one unpaired electron and 72% of the atoms' spin on two Rh, it has 2 Rh at 2.23 to 2.26 Å and 3 La at 2.75 to 2.88 Å, where O had 2 Rh at 2.07 Å and 3 La at 2.40 to 2.75 Å.", "At a charge of −1 the extra electrons spread widely from each of the search's usual starting structures that settled in PBEsol, whose conduction band lies too low. A DX centre isn't ruled out.", "The remaining notes are on the crystal's structure and ground state.", "Learned potentials relaxed some other structures of this formula and put them higher, and DFT didn't calculate them, so one may still be lower.", "In our tests on compounds of Rh, Ir, Pd, Pt or Au with oxygen or a halogen, so narrow a gap in r²SCAN was typically 45 to 65% narrower than HSE06's, which may itself be too wide."]}, "run_times": {"this_property": ["Our DFT code, r²SCAN DFPT permittivity and Born charges with their ground state (20 atoms, 96 k-points, further k-points of its own for the field's response): 54 s on 16 vCPUs (AMD EPYC).", "Our DFT code, RPA@r²SCAN dielectric matrix at one q-point with its ground state (20 atoms, 2 k-points, 1,046 empty bands, 150 eV screening cutoff): 25 s on 16 vCPUs (AMD EPYC).", "Our DFT code, DD-RSH-CAM single point (20 atoms, 64 k-points): 80 s on 16 vCPUs (AMD EPYC).", "Our DFT code, DD-RSH-CAM's screened stand-in single point with band energies (20 atoms, 64 k-points, bands at 1 k-point): 1.8 min on 16 vCPUs (AMD EPYC).", "Our DFT code, r²SCAN single point (20 atoms, 36 k-points): 9 s on 4 vCPUs (AMD EPYC).", "Our DFT code, HSE06 single point with band energies (20 atoms, 64 k-points, bands at 1 k-point): 3.4 min on 16 vCPUs (AMD EPYC).", "Our DFT code, r²SCAN single point with band energies (20 atoms, 90 k-points, bands at 4 k-points): 16 s on 4 vCPUs (AMD EPYC).", "Our DFT code, r²SCAN DFPT Γ-point phonons, permittivity and Born charges with their ground state (20 atoms, 96 k-points, further k-points of its own for the field's response): 2.0 min on 16 vCPUs (AMD EPYC).", "pydefect, finite-size charge corrections, 17 runs: 2 to 4 s each on 4 vCPUs (AMD EPYC), summing to 45 s.", "Its runs, timed or not, include those on the perfect crystal, and the semilocal search for the defect's structures."]}}